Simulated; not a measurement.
{"formula": "SrO", "space_group": "Fm-3m", "property": "elastic stiffness", "method": {"name": "r²SCAN, from the stresses under strains of about 1% with the atoms relaxed, at 0 K", "program": "dft", "known_error": "In our tests of r²SCAN on semiconductors and insulators without moments, the bulk modulus was typically 6% from the measured one (167 crystals), and the shear modulus 4%, mostly too high (57)."}, "notes": ["The constants are the independent ones, in Voigt's notation.", "The first three moduli are a polycrystal's, as Hill's means of Reuss's and Voigt's bounds, and they give the sound speeds and the Debye temperature. The hydrostatic bulk modulus is a single crystal's, in the limit of zero pressure. The minimum conductivity is Cahill's estimate of what vibrations alone would carry in the same solid fully disordered, at high temperature, and isn't the crystal's.", "An elastically stable crystal can still have unstable vibrations.", "The remaining notes are on the crystal's structure and ground state.", "The gap in r²SCAN is typically 20 to 30% too narrow, by our tests."], "caution": "The crystal's structure or ground state is in some doubt; see the notes after the results.", "values": {"bulk_modulus_GPa": 93.8, "shear_modulus_GPa": 59.9, "young_modulus_GPa": 148, "poisson_ratio": 0.24, "elastically_stable": true, "elastic_constants_GPa": {"C11": 184, "C12": 48.9, "C44": 55.4}, "density_g_per_cm3": 5.01, "hydrostatic_bulk_modulus_GPa": 93.8, "bulk_modulus_bounds_GPa": [93.8, 93.8], "shear_modulus_bounds_GPa": [59.7, 60.2], "universal_anisotropy_index": 0.04, "bulk_over_shear_modulus": 1.56, "young_moduli_along_x_y_z_GPa": [163, 163, 163], "linear_compressibilities_along_x_y_z_per_TPa": [3.55, 3.55, 3.55], "longitudinal_sound_speed_km_per_s": 5.89, "transverse_sound_speed_km_per_s": 3.46, "mean_sound_speed_km_per_s": 3.83, "debye_temperature_K": 442, "minimum_lattice_thermal_conductivity_W_per_m_K": 1.1}, "measured": ["The measured bulk modulus is 91.2 GPa (quoted by Toher et al., arXiv:1611.05714, 2016).", "The measured isotropic shear modulus is 58.7 GPa (quoted by Toher et al., arXiv:1611.05714, 2016).", "The measured isotropic Poisson's ratio is 0.235 (quoted by Toher et al., arXiv:1611.05714, 2016).", "The measured elastic constant C₁₂ is 45 GPa, on a single crystal (quoted by Varshney et al., Journal of Theoretical and Applied Physics, 2016).", "The measured elastic constant C₄₄ is 56 GPa, on a single crystal (quoted by Rakesh Roshan et al., arXiv:2110.13857, 2021).", "Crystals usually soften as they warm, so a modulus that is measured at room temperature tends to lie below the true one at 0 K.", "Measured: C11 173 GPa (NaCl type, single crystal, 298 K).", "Measured: C11 170 GPa (298 K).", "Measured: C12 45 GPa (NaCl type, single crystal, 298 K).", "Measured: C12 43.5 GPa (rock salt, single crystal).", "Measured: C12 43.5 GPa (cubic, single crystal, 300 K).", "Measured: C44 59 GPa (cubic, single crystal, 300 K).", "Measured: C44 59.3 GPa (single crystal, 240 K).", "Measured: Debye temperature 446 K (rock salt, calorimetric, from very high temperature heat capacity).", "Measured: Debye temperature 438.1 K (rock salt, 298 K, from elastic constants, Hill average of single-crystal elastic constants, ultrasonic pulse).", "Measured: Poisson's ratio 0.235 (isotropic average of measured elastic constants).", "Measured: Poisson's ratio 0.212 (rock salt, single crystal, 300 K, Hill average from single-crystal constants, ultrasonic pulse).", "Measured: Young's modulus 146.9 GPa (240 K, Hill average of single-crystal elastic constants).", "Measured: Young's modulus 143 GPa (cubic, polycrystal, 293 K, isotropic average from single-crystal data).", "Measured: bulk modulus 89.28 GPa (298 K, isothermal).", "Measured: bulk modulus 89 GPa.", "Measured: bulk modulus 88 GPa (rocksalt, adiabatic).", "Measured: density 5.04 g/cm³.", "Measured: density 5.009 g/cm³ (rock salt, polycrystal).", "Measured: longitudinal speed of sound 5.77 km/s (rock salt, polycrystal).", "Measured: longitudinal speed of sound 5.674 km/s (300 K, Hill average of single-crystal elastic constants).", "Measured: shear modulus 58.7 GPa.", "Measured: shear modulus 59 GPa (cubic, polycrystal, 293 K).", "Measured: transverse speed of sound 3.435 km/s (rock salt, single crystal, 298 K, Hill average from single-crystal constants, ultrasonic pulse).", "Measured: transverse speed of sound 3.43 km/s (rock salt, polycrystal).", "Measured: transverse speed of sound 3.49 km/s (240 K, Hill average of single-crystal elastic constants)."], "structure": {"cell": {"a": 5.16}, "sites": [["Sr", "4a", 0, 0, 0], ["O", "4b", 0.5, 0.5, 0.5]], "relaxed_in": "r²SCAN", "starting_structure": "a measured one from the Crystallography Open Database"}, "ground_state": {"method": "r²SCAN", "program": "dft", "energy_above_hull_meV_per_atom": 0, "magnetic_order": "none"}, "notes_on_the_results": {"notes": ["The remaining notes are on the crystal's structure and ground state.", "Learned potentials relaxed some other structures of this formula and put them higher, and DFT didn't calculate them, so one may still be lower."]}, "run_times": {"this_property": ["r²SCAN relaxation in a fixed cell for the elastic constants, 2 runs (2 atoms, 8×8×8 k-mesh, 1 step): 2 to 3 s each on 4 vCPUs (Intel Xeon)."]}}